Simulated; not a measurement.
{"formula": "MnCo3Ga2", "space_group": "Cmmm", "property": "surface energy and work function", "of": {"face": "(1 1 0)", "termination": "half a plane of Co, with Ga at 0.61 Å, Co at 1.25 Å and Mn at 1.89 Å beneath it as cut"}, "method": {"name": "r²SCAN on a slab", "program": "dft", "known_error": "In our r²SCAN tests on four faces of Fe and Ni, work functions were 0.25 to 1.0 eV too low, and Fe's mean surface energy matched measurement; other magnets' are untested."}, "notes": ["The slab was started in the crystal's magnetic order, and no other was tried at the face.", "The surface stress is rough: in our test on one face of a metal, it went from 0.8 to 1.9 N/m with the mesh and the thickness.", "The moments are sizes, for each element's outermost atoms, however deep those lie. Each is within a sphere whose radius is about 0.4 of its atom's shortest bond, so a change in that bond at the face changes the value by that alone.", "The cut leaves half of one plane on each side, and a face that ends in a whole plane can have very different values.", "The cut breaks 32.1 Co–Ga (2.43 to 2.49 Å), 16.1 Co–Co (2.76 to 2.85 Å), 10.7 Mn–Co (2.49 Å), 10.7 Mn–Ga (2.77 Å) and 5.4 Ga–Ga (2.91 Å) bonds per nm², for the two new faces together.", "The slab is bare and stoichiometric. A learned potential (PET-OMat) chose its cut and starting positions, from which r²SCAN relaxed it. A reconstruction may have been missed, and no other thickness was tried.", "The remaining notes are on the crystal's structure and ground state.", "r²SCAN puts the magnetic metals Cr, Fe and Co too low in energy beside many of their compounds, so one that has been made can seem unstable, most of all where that element is among its competing phases.", "r²SCAN can give a metal moments that are too large, or that the real one lacks, and can choose the wrong order."], "values": {"surface_energy_J_per_m2": 2.14, "work_function_eV": 4.25, "tensile_surface_stress_averaged_over_directions_N_per_m": 1.4, "outer_atoms_move_out_from_slab_middle_A": {"Co": -0.06}, "moment_within_spheres_of_topmost_atoms_μB": {"Co": 2.07, "Mn": {"least": 3.34, "greatest": 3.77}}, "their_moment_within_spheres_in_the_crystal_μB": {"Co": 0.95, "Mn": 3.36}}, "structure": {"cell": {"a": 3.989, "b": 11.938, "c": 2.967}, "sites": [["Mn", "2a", 0, 0, 0], ["Co", "2c", 0.5, 0, 0.5], ["Co", "4j", 0, 0.1702, 0.5], ["Ga", "4i", 0, 0.339, 0]], "relaxed_in": "r²SCAN", "starting_structure": "a calculated one from the Alexandria database", "slab": {"atoms": 36, "thickness_A": 11.3, "surface_cell": {"a": 2.97, "b": 12.59, "gamma": 90.0}}}, "ground_state": {"method": "r²SCAN", "program": "dft", "energy_above_hull_meV_per_atom": 14, "magnetic_order": "antiferromagnetic"}, "notes_on_the_results": {"notes": ["Another cut of this face gives 2.23 J/m², as the mean of its two sides.", "Another cut of this face gives 2.2 J/m².", "The remaining notes are on the crystal's structure and ground state.", "The crystal lies 14 meV per atom above another structure of this formula, one built by analogy with a form of TiCo₃Ga₂, in space group P-3m1."]}, "run_times": {"this_property": ["The learned potential PET-OMat, first guess at the structure, which DFT may not use (12 atoms): 9 s on 4 vCPUs (AMD EPYC).", "The learned potential PET-OMat, screening and relaxations of candidate slabs, 3 runs (at most 96 atoms): from 59 s (1 face) to 3.5 min (13 faces) on 16 vCPUs (AMD EPYC), summing to 5.5 min.", "r²SCAN relaxation in a fixed cell, 7 runs (spin-polarised, cell with vacuum): from 33 s (12 atoms, 130 k-points, 5 steps) to 4.0 min (48 atoms, 40 k-points, 6 steps) on 16 vCPUs (AMD EPYC), summing to 19 min.", "r²SCAN single point, 10 runs (spin-polarised): from 29 s (12 atoms, 1,540 k-points) to 4.3 min (36 atoms, 95 k-points, cell with vacuum) on 16 vCPUs (AMD EPYC), summing to 22 min.", "Together these used 12 vCPU-hours.", "These runs were for 7 cuts of its faces together."]}}